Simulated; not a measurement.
{"formula": "BaSrNiRh", "space_group": "R3m", "property": "one free layer's structure and bands, and the energy to peel it off the crystal", "method": {"name": "r²SCAN+rVV10", "program": "dft", "known_error": "In our tests its exfoliation energies lay within the wide scatter of measurements for three crystals and 35% under the one measurement for a fourth, and of gapless layers only graphene has been compared, whose work function it put 0.3 eV too low."}, "notes": ["The layer is polar, so its work functions are for its lower face and then its upper one, by the heights in its structure.", "The layer's values leave out spin–orbit coupling.", "The layer was relaxed with about 14 Å of vacuum between its images, keeping its symmetry, and wasn't tested for distortions or unstable vibrations. Its cell is converged to about 0.3% by its stress, with any steps made between relaxations in fixed cells.", "The space group and the ground state are the bulk crystal's, as are the sizes of the errors in the later notes, though their warnings about the method hold for the layer too."], "caution": "Some of these results are doubtful; see the notes after them.", "structure": {"free_layer": {"layer_group_in_its_standard_setting": "p3m1", "cell": {"a": 4.244, "b": 4.244, "gamma": 120.0}, "columns": ["element", "x", "y", "height_Å"], "atoms": [["Ba", 0.0, 0.0, -1.958], ["Sr", 0.0, 0.0, 1.958], ["Ni", 0.6667, 0.3333, 0.067], ["Rh", 0.3333, 0.6667, 0.048]], "relaxed_in": "r²SCAN+rVV10"}, "bulk_crystal": {"cell": {"a": 4.221, "c": 24.45}, "sites": [["Ba", "3a", 0, 0, 0], ["Sr", "3a", 0, 0, 0.1627], ["Ni", "3a", 0, 0, 0.7513], ["Rh", "3a", 0, 0, 0.4169]], "relaxed_in": "r²SCAN+rVV10", "starting_structure": "a calculated one from the Alexandria database"}}, "values": {"exfoliation_energy_meV_per_Å2": 37.3, "exfoliation_energy_meV_per_atom": 144, "layer_band_gap_eV": 0.0, "layer_states_at_fermi_level_per_eV_per_atom": 0.51, "layer_work_function_eV": [2.7, 2.88], "layer_step_in_vacuum_level_eV": 0.18, "layer_magnetic_order": null, "layer_thickness_between_outermost_nuclei_Å": 3.92, "layer_strain_when_freed_percent": 0.5, "layer_spacing_in_the_crystal_Å": 8.15, "shortest_contact_between_layers_Å": 4.83}, "ground_state": {"method": "r²SCAN+rVV10", "program": "dft", "energy_above_hull_meV_per_atom": 7, "magnetic_order": "ferromagnetic", "kind_of_order_is_decided_in_this_method": false}, "notes_on_the_results": {"notes": ["Those differ slightly, which adds to the error of any difference between the runs, and can by itself fail a check.", "The crystal's moments died in the free layer, and its values are without them. But its runs passed through a lower state on the way, so it may well be magnetic, and no order is given.", "The shortest contact between the crystal's layers is Ba–Sr, which may be partly a chemical bond, unlike those in the van der Waals crystals of our tests.", "The remaining notes are on the crystal's structure and ground state.", "The magnetic order is undecided, since a rougher run with opposed spins, which are slight within the atomic spheres, ended near or below parallel spins and wasn't followed up. DFT often gives a metal weak moments that the real one lacks, so this one's may not be real."]}, "run_times": {"this_property": ["r²SCAN+rVV10 single point, 4 runs (4 atoms, 1,352 k-points, spin-polarised): 40 to 82 s each on 16 vCPUs (AMD EPYC), summing to 3.8 min.", "r²SCAN+rVV10 single point, 5 runs (4 atoms, 169 k-points, cell with vacuum): from 28 s to 2.4 min (spin-polarised) on 4 vCPUs (AMD EPYC), summing to 8.0 min.", "r²SCAN+rVV10 relaxation in a fixed cell (4 atoms, 169 k-points, spin-polarised, cell with vacuum, 5 steps): 1.7 min on 16 vCPUs (AMD EPYC).", "r²SCAN+rVV10 relaxation in a fixed cell, 2 runs (4 atoms, 169 k-points, cell with vacuum, 4 steps): 84 to 86 s each on 4 vCPUs (AMD EPYC).", "r²SCAN+rVV10 single point with band energies (4 atoms, 169 k-points, bands at 115 k-points, cell with vacuum): 52 s on 4 vCPUs (AMD EPYC).", "Together these used 2.2 vCPU-hours."]}}